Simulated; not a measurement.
{"formula": "RbSrScCl6", "space_group": "P-31c", "property": "band gap", "method": {"name": "HSE06, without phonons or spin–orbit coupling, but for the values that name the coupling", "program": "dft"}, "notes": ["HSE06's band edges were sought on its k-mesh, at points where the ground state's bands lie at or near their edges, and where its own levels pointed to a narrower gap. So a place that symmetry doesn't fix is usually taken from those bands, and is only rough.", "Coordinates of k are in the reciprocal axes of the conventional cell."], "structure": {"cell": {"a": 7.149, "c": 13.051}, "sites": [["Rb", "2b", 0, 0, 0], ["Sr", "2c", "1/3", "2/3", 0.25], ["Sc", "2d", "2/3", "1/3", 0.25], ["Cl", "12i", 0.0401, 0.3925, 0.6386]], "relaxed_in": "r²SCAN+rVV10", "starting_structure": "a calculated one from the Alexandria database"}, "values": {"band_gap_eV": 5.89, "gap_type": "direct", "valence_top_at": "near k = (0.53, −0.06, 0.34)", "conduction_bottom_at": "near k = (0.53, −0.06, 0.34)", "least_direct_gap_eV": 5.89, "band_gap_with_spin_orbit_eV": 5.88}, "ground_state": {"method": "r²SCAN+rVV10", "program": "dft", "energy_above_hull_meV_per_atom": 51, "band_gap_eV": 4.71, "magnetic_order": "none"}, "notes_on_the_results": {"notes": ["The valence bands are as high at a point near k = (0.4, 0, 0), to within 0.01 eV.", "The conduction bands are as low at M, to within 0.01 eV.", "The gap with spin–orbit coupling is HSE06's, less the 0.01 eV that the coupling takes from the gap in r²SCAN on this structure."], "on_the_method": {"known_error": "In our tests on ten ionic halides to which it gave 4 to 6 eV, HSE06 was 1.1 to 2.6 eV narrower than the measured band gap."}}, "run_times": {"this_property": ["HSE06 single point with band energies (18 atoms, 12 k-points, bands at 5 k-points): 42 s on 16 vCPUs (Intel Xeon).", "r²SCAN single point, 2 runs (18 atoms): 13 s (32 k-points) and 17 s (75 k-points) on 4 vCPUs (Intel Xeon).", "r²SCAN single point with band energies, 3 runs (18 atoms, 32 k-points): from 11 s (bands at 42 k-points) to 19 s (bands at 30 k-points) on 16 vCPUs (Intel Xeon), summing to 42 s.", "r²SCAN+SOC single point with band energies (18 atoms, 32 k-points, with a search for the band edges over many further k-points): 29 s on 16 vCPUs (AMD EPYC).", "Together these used 32 vCPU-minutes.", "Of these, the runs added for a study of the band edges with spin–orbit coupling (methods run: r²SCAN, r²SCAN+SOC) used 21 vCPU-minutes.", "A calculation may also rest on runs that weren't added for it."]}}